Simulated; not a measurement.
{"formula": "K2VBr2F4", "space_group": "Fmmm", "property": "magnetic ground state among collinear orders", "method": {"name": "r²SCAN+U (U = 1 eV on V)", "program": "dft", "known_error": "On oxides and halides with a U in our tests, it told rightly whether a magnet has a net moment or is an antiferromagnet in 158 of 184, missed measured ordered moments by 0.3 μB on average, and gave an order to 10 of 11 that really have none. Its competing phases and elements may have used any of our builds. Put on one zero, their energies agreed within 0.13 meV per atom in nine of ten, but about one magnetic run in fifty ended in another state."}, "notes": ["The moments are spins alone, and a site's is that within a sphere whose radius is about 0.4 of its atom's shortest bond.", "In our tests on five chlorides and bromides, the gap in r²SCAN with a U was up to 1.5 eV too narrow. We have tested no fluoride, whose gap may be several eV too narrow.", "A U can give moments to a compound with one d electron that really has none, as it does the metal SrVO₃, and VO₂, whose ions really pair."], "caution": "Some of these results are doubtful; see the notes after them.", "values": {"magnetic_order": "ferromagnetic", "kind_of_order_is_decided_in_this_method": false, "net_moment_μB_per_formula_unit": 1.0, "magnetisation_T": 0.058, "site_moments_μB": {"V": 0.78}, "list_of_orders": [{"order": "spins opposed in half of the V–V pairs at 6.50 Å and half at 6.77 Å", "energy_meV_per_magnetic_atom": -0.1}, {"order": "parallel spins", "energy_meV_per_magnetic_atom": 0}, {"order": "spins opposed in half of the V–V pairs at 6.50 Å and all at 6.77 Å", "energy_meV_per_magnetic_atom": 0.0}, {"order": "spins opposed in all of the V–V pairs at 6.50 Å and none at 6.77 Å", "energy_meV_per_magnetic_atom": 0.0}]}, "structure": {"cell": {"a": 8.78, "b": 9.564, "c": 9.583}, "sites": [["K", "8f", 0.25, 0.25, 0.25], ["V", "4a", 0, 0, 0], ["Br", "8g", 0.2887, 0, 0], ["F", "16m", 0, 0.1328, 0.1372]], "relaxed_in": "r²SCAN+U (U = 1 eV on V)", "starting_structure": "a calculated one, made by putting other elements into a structure from the Materials Project or the Crystallography Open Database and relaxing it with the learned potential PET-OMat"}, "ground_state": {"method": "r²SCAN+U", "program": "dft", "energy_above_hull_meV_per_atom": 8}, "notes_on_the_results": {"notes": ["By their coarse meshes of k-points, the list's energies can be several meV off.", "The lowest orders that were compared lie within 1 meV per magnetic atom of each other, so in this method the crystal would order only below about 10 K, if at all, unless other pairs of spins couple more strongly.", "The crystal's structure is within 0.1 Å of space group I4/mmm.", "The magnetic order is undecided, since the lowest states are too close to rank with confidence. One of them has opposed spins and no net moment, and the values are for another.", "No state is clearly lower than this one, of those found from six collinear starts. The list's distances and energies, per V, are from rougher runs with fewer k-points, on the structure relaxed from parallel spins. With the two compared states relaxed and with the full k-points, the best other state lies 0.1 meV per V lower. That is so slight that parallel spins are shown by convention. The gap depends on the order: in r²SCAN+U and on the same k-points, another state, with opposed spins and no net moment, has a gap that is 0.08 eV wider. The list leaves out the state without moments, which lies at +907.", "The electrons with a U may settle in several states, and this is the lowest that a search found in this cell."]}}